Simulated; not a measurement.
{"formula": "CsSrTiI6", "space_group": "P1", "property": "electric field gradients and quadrupole couplings", "method": {"name": "r²SCAN+U+rVV10 (U = 1.4 eV on Ti)", "program": "dft", "known_error": "In our tests on 74 crystals, none a known magnet or with a U, 83 quadrupole couplings lay typically 10% from the measured ones, but small ones can be far off, and in four salts with nearly degenerate d orbitals Fe's Mössbauer splittings were mostly 1.6 to 3 times too large."}, "notes": ["The gradients are for atoms at rest. Vzz is the tensor's principal value of largest size. A coupling is the size of eQVzz/h, for the isotope's tabulated quadrupole moment Q (Stone, IAEA, INDC(NDS)-0833, 2021). A site's number counts its element's sites in the structure's order.", "Spin–orbit coupling is left out, which can move the gradients at and beside I. In our tests it moved some heavy elements' by next to nothing, and Bi's in Bi₂Se₃ by over half.", "The gradients are those of the magnetic state, whose order, uneven filling of the orbitals or slight distortion can give a site a gradient or an asymmetry that the structure's symmetry forbids. Where it makes a site's atoms differ, the largest is given. An NQR line leaves out the hyperfine field of that order, which would split it.", "The remaining notes are on the crystal's structure and ground state.", "In our tests on five chlorides and bromides, the gap in r²SCAN with a U was up to 1.5 eV too narrow.", "r²SCAN+U+rVV10 can choose the wrong magnetic order, or give one to a crystal that really has none.", "A U can give moments to a compound with one d electron that really has none, as it does the metal SrVO₃, and VO₂, whose ions really pair.", "With a U, an order of the d orbitals can distort a crystal far more than it really does."], "caution": "The crystal's structure or ground state is in some doubt; see the notes after the results.", "values": {"sites": {"Cs": {"Vzz_1e21_V_per_m2": 4.73, "asymmetry": 0.12, "isotope": "133Cs", "quadrupole_coupling_size_MHz": 0.392, "highest_NQR_line_MHz": 0.084}, "Sr": {"Vzz_1e21_V_per_m2": 1.85, "asymmetry": 0.26, "isotope": "87Sr", "quadrupole_coupling_size_MHz": 13.6, "highest_NQR_line_MHz": 2.26}, "Ti": {"Vzz_1e21_V_per_m2": 7.86, "asymmetry": 0.05, "isotope": "49Ti", "quadrupole_coupling_size_MHz": 46.9, "highest_NQR_line_MHz": 10.1}, "I1": {"Vzz_1e21_V_per_m2": 23.5, "asymmetry": 0.35, "Vzz_axis": "towards a neighbouring Ti", "isotope": "127I", "quadrupole_coupling_size_MHz": 391, "highest_NQR_line_MHz": 115}, "I2": {"Vzz_1e21_V_per_m2": 22.9, "asymmetry": 0.55, "Vzz_axis": "towards a neighbouring Ti", "isotope": "127I", "quadrupole_coupling_size_MHz": 381, "highest_NQR_line_MHz": 109}, "I3": {"Vzz_1e21_V_per_m2": 25.2, "asymmetry": 0.34, "Vzz_axis": "towards a neighbouring Ti", "isotope": "127I", "quadrupole_coupling_size_MHz": 420, "highest_NQR_line_MHz": 123}, "I4": {"Vzz_1e21_V_per_m2": 23.8, "asymmetry": 0.68, "Vzz_axis": "towards a neighbouring Ti", "isotope": "127I", "quadrupole_coupling_size_MHz": 397, "highest_NQR_line_MHz": 111}, "I5": {"Vzz_1e21_V_per_m2": 23.4, "asymmetry": 0.63, "Vzz_axis": "towards a neighbouring Ti", "isotope": "127I", "quadrupole_coupling_size_MHz": 389, "highest_NQR_line_MHz": 110}, "I6": {"Vzz_1e21_V_per_m2": 21.5, "asymmetry": 0.48, "Vzz_axis": "towards a neighbouring Ti", "isotope": "127I", "quadrupole_coupling_size_MHz": 357, "highest_NQR_line_MHz": 103}}}, "structure": {"cell": {"a": 6.887, "b": 7.888, "c": 7.928, "alpha": 60.53, "beta": 89.4, "gamma": 89.48}, "sites": [["Cs", "1a", 0, 0, 0], ["Sr", "1a", 0.3617, 0.3347, 0.3287], ["Ti", "1a", 0.2747, 0.6717, 0.6633], ["I", "1a", 0.0249, 0.9962, 0.5423], ["I", "1a", 0.0265, 0.464, 0.9937], ["I", "1a", 0.027, 0.5474, 0.4627], ["I", "1a", 0.5033, 0.3357, 0.7314], ["I", "1a", 0.5055, 0.7365, 0.9184], ["I", "1a", 0.5058, 0.9252, 0.3327]], "relaxed_in": "r²SCAN+U+rVV10 (U = 1.4 eV on Ti)", "starting_structure": "a calculated one from the Alexandria database"}, "ground_state": {"method": "r²SCAN+U+rVV10", "program": "dft", "energy_above_hull_meV_per_atom": 61, "magnetic_order": "ferromagnetic", "kind_of_order_is_decided_in_this_method": false}, "notes_on_the_results": {"notes": ["By Löwdin's projections, I1's p orbital along the axis of Vzz holds 1.69 electrons, and the two across it 1.82 each on average; I3's p orbital along the axis of Vzz holds 1.69 electrons, and the two across it 1.82 each on average; I4's p orbital along the axis of Vzz holds 1.71 electrons, and the two across it 1.84 each on average. These counts move charge from anions to cations, so they compare only between sites with like neighbours, and to about 0.03 electron. In our tests an imbalance of under 0.2 electron followed the gradient poorly.", "The remaining notes are on the crystal's structure and ground state.", "The crystal's relaxation moved far from the starting structure.", "The crystal's relaxation began in space group P312 with 9 atoms in the primitive cell, and didn't keep that symmetry.", "The magnetic order is undecided, since the lowest states are too close to rank with confidence.", "The gap depends on the order: in r²SCAN+U+rVV10 and on the same k-points, another state, with opposed spins and no net moment, has a gap that is 0.09 eV wider.", "The electrons with a U may settle in several states, and this is the lowest that a search found in this cell."]}, "run_times": {"this_property": ["r²SCAN+U+rVV10 single point with electric field gradients (9 atoms, 120 k-points, spin-polarised): 1.9 min on 16 vCPUs (Intel Xeon).", "r²SCAN+U+rVV10 single point (9 atoms, 120 k-points, spin-polarised): 55 s on 16 vCPUs (AMD EPYC).", "Together these used 46 vCPU-minutes."]}}